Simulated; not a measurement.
{"formula": "GaTe", "space_group": "Fm-3m", "property": "lattice thermal conductivity", "of": {"temperature_K": 300}, "method": {"name": "the phonons' Boltzmann equation with three-phonon, four-phonon and isotope scattering but none by electrons, and wave-like tunnelling between branches, on forces from r²SCAN", "program": "The DFT code, phono3py 4.13 and FourPhonon 1.3, with our own scripts for the force constants", "known_error": "In our test on six metals, against the lattice's part in published calculations that have the electrons' scattering, three came within 15% and three were about 2 to 4 times too high, and four carbides and nitrides that we checked for their high values were 4 to 9 times too high."}, "notes": ["The conductivity is a mean over directions, for the perfect lattice as it is at 0 K, whether or not that survives to this temperature.", "The force constants were fitted to the forces in 72 randomly displaced supercells, without the long-range forces of Born charges, which need a gap.", "In r²SCAN the crystal has no gap, or one of under 0.1 eV. Heat that electrons carry, which is most of a good metal's, is left out, and so is their scattering of phonons. In our test, InAs, InSb and black phosphorus, whose calculated gaps are under 0.1 eV, came within 13% of their measured conductivities. Cu, TiC and θ-TaN came within 15% of the lattice's part in published calculations that have that scattering, but W was 4 times as high. Al was about 2 to 3.5 times as high as published even without it. TiN, HfN, TaC and NbC, which were checked for their high values, were 4 to 9 times as high as published lattice parts.", "The strongest bonds set the cubic forces' share, which says little of a loosely held atom.", "The carriers' medians are weighted by the heat that each mode carries, and that of the free path needn't be the product of the other two. These medians follow whichever modes still carry the heat, so more scattering can raise them.", "Branches are counted from the lowest at each wavevector.", "The phonons' mesh has 9,261 wavevectors, and a listed mode's share of the heat is that of all its equivalent wavevectors together. The modes nearest Γ also stand for the longer waves that the mesh misses, so their shares, and those of the lowest frequencies, depend on the mesh. The four-phonon rates are sampled at random, so the lifetime and share of a mode that is scattered mostly that way can be far off.", "Tunnelling between branches is in the conductivity, and is left out of the shares of the heat and of the medians.", "The grains' walls are taken to scatter every phonon.", "The heat capacity and the diffusivity too are the vibrations' alone.", "The supercells' electrons are smeared by 0.2 eV, which weakens any anomaly that comes from the Fermi surface.", "Wavevectors q are in the reciprocal axes of the conventional cell.", "The values leave out spin–orbit coupling."], "caution": "Some of these results are doubtful; see the notes after them.", "structure": {"cell": {"a": 5.859}, "sites": [["Ga", "4a", 0, 0, 0], ["Te", "4b", 0.5, 0.5, 0.5]], "relaxed_in": "r²SCAN", "starting_structure": "a calculated one from the Materials Cloud three-dimensional crystals database, as copied in the data set Massive Atomic Diversity"}, "values": {"conductivity_W_per_m_K": 2.7, "isotopically_pure_conductivity_W_per_m_K": 2.8, "conductivity_in_100_nm_grains_W_per_m_K": 2.5, "frequency_below_which_heat_is_carried_in_100_nm_grains_cm-1": {"50%": 74, "90%": 102}, "percent_of_heat_by_the_lowest_three_branches_in_100_nm_grains": 84, "lattice_thermal_diffusivity_mm2_per_s": 1.7, "isochoric_heat_capacity_MJ_per_m3_K": 1.62, "heat_carriers": {"median_free_path_nm": 4.9, "median_speed_km_per_s": 1.9, "median_lifetime_ps": 2.5, "percent_of_heat_capacity_that_carries_half_the_heat": 13}, "frequency_below_which_heat_is_carried_cm-1": {"50%": 72, "90%": 100}, "percent_of_heat_by_frequency_cm-1": {"0 to 20": 9, "20 to 40": 11, "40 to 60": 15, "60 to 80": 29, "80 to 100": 27, "100 to 120": 7, "over 120": 4}, "percent_of_heat_by_branch": {"1": 27, "2": 32, "3": 26, "4": 4, "5": 5, "6": 5}, "modes_that_carry_the_most_heat": [{"branch": 3, "at": "q = (1/21, 1/21, 1/21)", "equivalent_wavevectors": 8, "frequency_cm-1": 15, "speed_km_per_s": 3.1, "lifetime_ps": 39, "percent_of_heat": 2.0}, {"branch": 1, "at": "q = (2/21, 0, 0)", "equivalent_wavevectors": 6, "frequency_cm-1": 10, "speed_km_per_s": 1.8, "lifetime_ps": 130, "percent_of_heat": 1.5}, {"branch": 2, "at": "q = (2/21, 0, 0)", "equivalent_wavevectors": 6, "frequency_cm-1": 10, "speed_km_per_s": 1.8, "lifetime_ps": 130, "percent_of_heat": 1.5}, {"branch": 1, "at": "q = (2/21, 2/21, 0)", "equivalent_wavevectors": 12, "frequency_cm-1": 14, "speed_km_per_s": 1.8, "lifetime_ps": 75, "percent_of_heat": 1.5}, {"branch": 1, "at": "q = (4/21, 2/21, 0)", "equivalent_wavevectors": 24, "frequency_cm-1": 22, "speed_km_per_s": 1.8, "lifetime_ps": 46, "percent_of_heat": 1.4}, {"branch": 1, "at": "q = (5/21, 1/7, 1/21)", "equivalent_wavevectors": 48, "frequency_cm-1": 29, "speed_km_per_s": 1.8, "lifetime_ps": 10, "percent_of_heat": 0.6}, {"branch": 1, "at": "q = (1/7, 1/21, 1/21)", "equivalent_wavevectors": 24, "frequency_cm-1": 16, "speed_km_per_s": 1.8, "lifetime_ps": 17, "percent_of_heat": 0.6}, {"branch": 1, "at": "q = (2/7, 2/21, 0)", "equivalent_wavevectors": 24, "frequency_cm-1": 31, "speed_km_per_s": 1.6, "lifetime_ps": 23, "percent_of_heat": 0.6}], "heat_capacity_weighted_anharmonic_linewidth_percent_of_frequency": 4.5, "that_linewidth_without_four_phonon_scattering_percent": 2.4, "cubic_forces_at_classical_thermal_displacements_percent_of_harmonic": 29, "four_phonon_percent_of_heat_carrying_phonons_scattering": 31, "tunnelling_percent_of_conductivity": 5}, "measured": ["Measured on GaTe (C2/m): thermal conductivity 8 W/(m K) (single crystal, 300 K, laser flash)."], "ground_state": {"method": "r²SCAN", "program": "dft", "energy_above_hull_meV_per_atom": 229, "magnetic_order": "none"}, "notes_on_the_results": {"notes": ["The conductivity would be 84% higher without four-phonon scattering, and 5% lower in the relaxation-time approximation. The rise without four-phonon scattering is more than those collisions' share suggests, partly since it rests on modes with little other scattering, which are sampled coarsely.", "Our own correction for the longest sound waves, which phono3py's mesh samples poorly, gives 3% of the conductivity.", "Tunnelling isn't calculated again for the mean values without four-phonon scattering, with one isotope of each element and in grains, but is held at 0.13 W/(m K).", "By the fitted force constants, the lowest optical mode at Γ is 75 cm⁻¹, with 65% of its kinetic energy on Ga and 35% on Te; and the lowest mode of the waves that double the cell, at X, is 47 cm⁻¹, moving the atoms mostly across the wavevector, with 61% of its kinetic energy on Ga and 39% on Te.", "At 300 K its phonons are strongly damped. Heat then also shifts their frequencies, which is left out, and can change the value by a third or more.", "A separate calculation of its harmonic spectrum, by frozen waves, found no imaginary mode at its own wavevectors.", "The remaining notes are on the crystal's structure and ground state.", "The crystal lies 229 meV per atom above another structure of this formula, a measured one (COD 2107252) in space group C2/m."]}, "run_times": {"this_property": ["Drawing of randomly displaced supercells: 1 s on 4 vCPUs (AMD EPYC).", "r²SCAN single point, 76 runs: from 13 s (30 atoms, 3×3×3 k-mesh) to 96 s (32 atoms, 50 k-points) on 16 vCPUs, summing to 41 min.", "phono3py and FourPhonon, phonon Boltzmann transport with three-phonon scattering and randomly sampled four-phonon processes, after a fit of force constants to given forces (2 atoms, 9,261 three-phonon q-points): 92 s on 16 vCPUs (Intel Xeon).", "Together these used 11 vCPU-hours."]}}